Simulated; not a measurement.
{"formula": "RbZnIn2Br5", "space_group": "I4/mcm", "property": "refractive index and optical absorption", "method": {"name": "r²SCAN+rVV10 by independent particles, moved to HSE06's gap, without excitons, local fields, phonons or spin–orbit coupling", "program": "dft", "known_error": "In our tests on 54 crystals with direct gaps over 1.2 eV, it missed the refractive index measured below the gap by 3% on average, while Abbe numbers were about a quarter too high, and absorption near the edge was often only half the measured."}, "notes": ["The onsets share the error of HSE06's gap. In our tests on 31 oxides and halides of Zn, Cd, Ga, In, Ge, Sn or Sb, HSE06's gap was nearly always narrower than the measured one, by 0.55 eV on average.", "Coordinates of k are in the reciprocal axes of the conventional cell.", "The remaining notes are on the crystal's structure and ground state.", "The gap of a halide in r²SCAN+rVV10 is typically 25 to 35% too narrow, by our tests."], "caution": "Some of these results are doubtful; see the notes after them.", "values": {"refractive_index_at_long_wavelengths": 2.17, "electronic_permittivity": 4.7, "refractive_index_at_589_nm": 2.31, "refractive_index_at_589_nm_by_polarisation": {"across c": 2.34, "along c": 2.24}, "birefringence_at_long_wavelengths": 0.059, "birefringence_at_589_nm": 0.099, "abbe_number": null, "onset_of_direct_absorption_at_1_per_μm_eV": 2.74, "onset_above_band_gap_eV": 0.02, "onset_of_direct_absorption_at_10_per_μm_eV": 3.57, "direct_absorption_at_589_nm_per_μm": 0, "efficiency_of_an_ideal_solar_cell_0.5_μm_thick_by_direct_absorption_percent": 7.5}, "structure": {"cell": {"a": 8.526, "c": 15.334}, "sites": [["Rb", "4a", 0, 0, 0.25], ["Zn", "4b", 0, 0.5, 0.25], ["In", "8h", 0.1528, 0.6528, 0], ["Br", "4c", 0, 0, 0], ["Br", "16l", 0.1569, 0.6569, 0.3476]], "relaxed_in": "r²SCAN+rVV10", "starting_structure": "a calculated one from the Alexandria database"}, "ground_state": {"method": "r²SCAN+rVV10", "program": "dft", "energy_above_hull_meV_per_atom": 0, "magnetic_order": "none"}, "notes_on_the_results": {"notes": ["Every transition is moved up by 0.40 eV, which makes the least direct gap 2.72 eV, as in HSE06. That is also its band gap.", "The transition across r²SCAN+rVV10's least direct gap, at the zone-boundary point k = (0, 0, 1), is allowed: its Kane energy 2|p|²/m is 1.44 eV, as a mean over polarisations (2.2 across c and 0.00 along c). That is summed over the 2 transitions within about 0.03 eV of the lowest.", "Some polarisation reaches 1 per μm at 2.72 eV, and at 3.26 eV all of them do, a spread of 0.54 eV. By axis, it is first reached at 2.72 eV across c and 3.26 eV along c.", "Up to 10 eV, the mean ε₂, smoothed by 0.1 eV, has peaks of 6.1 at 4.3 eV and 6.1 at 5.6 eV.", "The mean index rises by 0.1446 from 656 to 486 nm, for an Abbe number of 9.1, which doesn't count, since the crystal absorbs at or near those wavelengths.", "Sunlight (AM1.5G) offers 3.8 mA/cm² above the band gap of 2.72 eV, of which a film 500 nm thick on a mirror, with no reflection at its front, absorbs 3.4. With only the radiative loss of a perfect absorber with that gap, a film's efficiency would be 7.5%.", "Spin–orbit coupling, which is left out, narrows the band gap by 0.07 eV, and may move the onsets by as much."]}, "run_times": {"this_property": ["HSE06 single point with band energies (18 atoms, 16 k-points, bands at 1 k-point): 19 s on 16 vCPUs (Intel Xeon).", "r²SCAN+rVV10 single point with independent-particle optics (18 atoms, 32 k-points, 179 bands, k·p interpolation between the k-points): 41 s on 4 vCPUs (AMD EPYC).", "r²SCAN+rVV10 single point with independent-particle optics (18 atoms, 32 k-points, 1 k-point for the optics, 35 empty bands): 25 s on 4 vCPUs (AMD EPYC).", "Together these used 9.5 vCPU-minutes."]}}